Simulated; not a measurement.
{"formula": "CaTa4O11", "space_group": "P6_322", "property": "relaxed structure and ground state", "method": {"name": "r²SCAN", "program": "ABINIT 10.8.3", "in_general": "The crystal is relaxed with density functional theory in ABINIT, a plane-wave PAW code, using r²SCAN, a meta-GGA functional, with spin. DFT starts from a learned potential's guess (PET-MAD or PET-OMat) where that lies near the starting structure, and from the starting structure too where the guess goes far. A few collinear magnetic orders are tried wherever a moment survives, and the relaxation keeps the starting symmetry unless such an order lowers it. All this is at 0 K, for perfectly ordered crystals, without zero-point energy, spin–orbit coupling, a Hubbard U or long-range dispersion forces. ABINIT's PAW files are the JTH set, which was made with PBE.", "caveats": ["With this program's PAW files, the formation energies of some oxides, nitrides and fluorides lay 0.04 to 0.07 eV per atom from another program's in tests."]}, "values": {"volume_Å3_per_atom": 12.87, "density_g_per_cm3": 7.58, "formation_energy_eV_per_atom": -3.214, "band_gap_eV": 4.08, "least_direct_gap_eV": 4.14, "magnetic_order": "none"}, "structure": {"cell": {"a": 6.22, "c": 12.292}, "sites": [["Ca", "2c", "1/3", "2/3", 0.25], ["Ta", "2d", "1/3", "2/3", 0.75], ["Ta", "6g", 0.6413, 0, 0], ["O", "4f", "1/3", "2/3", 0.0341], ["O", "6g", 0.2461, 0, 0], ["O", "12i", 0.0547, 0.4337, 0.6558]], "relaxed_in": "r²SCAN", "starting_structure": "a measured one from the Crystallography Open Database", "before_relaxation": {"space_group": "P6_322", "cell": {"a": 6.217, "c": 12.271}, "sites": [["Ca", "2c", "1/3", "2/3", 0.25], ["Ta", "2d", "1/3", "2/3", 0.75], ["Ta", "6g", 0.6411, 0, 0], ["O", "4f", "1/3", "2/3", 0.038], ["O", "6g", 0.25, 0, 0], ["O", "12i", 0.059, 0.43, 0.656]]}}, "measured": ["Measured at an unlisted temperature: a = 6.217 Å and c = 12.271 Å (Isobe et al., Acta Crystallographica B 31, 908, 1975; COD 2106525). The relaxed volume is 0.3% larger. In the measured cell, the relaxed fractional coordinates put every atom within 0.05 Å of its measured place."], "notes_on_the_results": {"notes": ["Relaxed CaTa₄O₁₁: space group P6_322, 32 atoms in the primitive cell, 12.87 Å³ per atom, 7.58 g/cm³", "Neighbours: Ca has 8 O (6 at 2.46 and 2 at 2.65 Å). Ta1 has 6 O at 1.98 Å [TaO₆ octahedron, angles 82 to 101°]. Ta2 has 7 O (6 at 1.96 to 2.04 and 1 at 2.46 Å) [TaO₇ pentagonal bipyramid]. O1 has 3 Ta at 2.04 Å and 1 Ca at 2.65 Å. O2 has 3 Ta (2 at 1.98 and 1 at 2.46 Å, the nearest two 156° apart). O3 has 2 Ta at 1.96 and 1.98 Å (137° apart) and 1 Ca at 2.46 Å. The shortest Ta–Ta distance is 3.46 Å and Ca–Ta 3.59 Å.", "Formation energy: −3.214 eV per atom, from fcc Ca (space group Fm-3m), bcc Ta (space group Im-3m) and O₂ molecules.", "Magnetism: no moments survive from a start with parallel spins.", "Band gap (r²SCAN): 4.08 eV, indirect, from A to a point near k = (0.32, 0.32, 0.2). The least direct gap is 4.14 eV, at a point near k = (0, 0, 0.25). Here k is in the reciprocal axes of the conventional cell."]}, "run_times": {"this_calculation": ["The learned potential PET-MAD, first guess at the structure, which DFT may not use (32 atoms): 18 s on 4 vCPUs (AMD EPYC).", "ABINIT, r²SCAN single point, 2 runs (32 atoms): 10 min (18 k-points, spin-polarised, light settings) and 11 min (75 k-points) on 16 vCPUs (AMD EPYC).", "The learned potential PET-OMat, finite-difference Hessian to precondition DFT's relaxation (32 atoms): 11 s on 4 vCPUs (Intel Xeon).", "ABINIT, r²SCAN relaxation (32 atoms, 18 k-points, 2 steps): 16 min on 16 vCPUs (AMD EPYC).", "ABINIT, r²SCAN single point with band energies (32 atoms, 32 k-points, bands at 74 k-points): 21 min on 16 vCPUs (AMD EPYC).", "Together these used 16 vCPU-hours."]}}